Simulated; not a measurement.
{"formula": "FePaV2O6", "space_group": "P1", "property": "band gap", "method": {"name": "HSE06, without phonons or spin–orbit coupling, but for the values that name the coupling", "program": "dft", "known_error": "In our tests on 44 magnetic insulators of 3d metals, HSE06 missed the measured gap, mostly an edge of absorption, by 0.7 eV on average, and was usually too wide."}, "notes": ["Whether the gap is direct is judged in the zone of the magnetic cell, which is twice as large as the crystal's primitive cell and folds its bands.", "HSE06 can hold up moments and open a false gap in a compound that is really a metal, as many with one d electron or a mixed valence are.", "That is with the moments along c, and is only an estimate, since a magnet's band edges may be other states in the two methods.", "The remaining notes are on the crystal's structure and ground state.", "Few compounds of Pa have been made, so a missing competing phase is likelier than usual.", "r²SCAN+U can choose the wrong magnetic order, or give one to a crystal that really has none."], "caution": "The crystal's structure or ground state is in some doubt; see the notes after the results.", "values": {"band_gap_eV": 1.79, "gap_type": "indirect", "least_direct_gap_eV": 1.85, "band_gap_with_spin_orbit_eV": 1.75, "sizes_of_the_largest_moments_within_atomic_spheres_μB": {"Fe": 3.42, "V": 2.06}}, "structure": {"cell": {"a": 5.355, "b": 5.398, "c": 5.579, "alpha": 117.89, "beta": 90.5, "gamma": 119.87}, "sites": [["Fe", "1a", 0, 0, 0], ["Pa", "1a", 0.5086, 0.0005, 0.4948], ["V", "1a", 0.2124, 0.4184, 0.6219], ["V", "1a", 0.7142, 0.4165, 0.1209], ["O", "1a", 0.0939, 0.5123, 0.3438], ["O", "1a", 0.3284, 0.2497, 0.818], ["O", "1a", 0.4158, 0.2562, 0.3328], ["O", "1a", 0.6022, 0.9101, 0.8313], ["O", "1a", 0.8374, 0.9156, 0.3356], ["O", "1a", 0.9433, 0.5163, 0.8267]], "relaxed_in": "r²SCAN+U (U = 2.5 eV on Fe and 1 eV on V)", "starting_structure": "a calculated one from the Alexandria database"}, "ground_state": {"method": "r²SCAN+U", "program": "dft", "energy_above_hull_meV_per_atom": 132, "band_gap_eV": 0.76, "band_gap_with_spin_orbit_eV": 0.72, "magnetic_order": "antiferromagnetic"}, "notes_on_the_results": {"notes": ["The gap with spin–orbit coupling is HSE06's, less the 0.04 eV that the coupling takes from the gap in r²SCAN+U on this structure.", "The remaining notes are on the crystal's structure and ground state.", "The lowest calculated mixture of competing phases rests on the fitted energy of Fe, with which that metal's compounds are usually off by 0.1 eV for each of its atoms, and seldom by over 0.3. Alloys and other metal-rich compounds of Fe are left out in r²SCAN+U, and one of them might lower the mixture."]}, "run_times": {"this_property": ["HSE06 single point with band energies (20 atoms, 32 k-points, bands at 3 k-points, spin-polarised): 11 min on 16 vCPUs (Intel Xeon)."]}}